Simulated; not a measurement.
{"formula": "Sc6Zn5Ge", "space_group": "Cmmm", "property": "optical response and colour of a metal", "method": {"name": "r²SCAN", "program": "dft", "known_error": "In our tests on 21 metals, its reflectance near 633 nm missed the measured one by 4 percentage points in the median, but by 19 to 28 in copper, TiN and AuAl₂, and in an earlier test by 38 in VN."}, "notes": ["The spectrum is that of independent particles, without local fields or spin–orbit coupling. The free electrons' damping isn't calculated, but taken as 0.1 eV. The transitions between bands are smeared by 0.1 eV, and their lifetimes, which would smooth peaks and dips, are left out.", "A reflectance is a flat surface's at normal incidence, and the colour is that of its mirror reflection in daylight. They and ε are means over polarisations. The film is free-standing and has that mean ε, and the sunlight is AM1.5G. The sphere is far smaller than the wavelength, and a value for a range is a mean over photon energy.", "The lowest plasmon is taken as the first energy at which ε₁ rises through zero with an ε₂ under 2, or under 5 if that zero is sharp. The strongest peak of energy loss can lie far higher. Over 8 eV ε₁ often grazes zero, so the plasmon can be many eV wide, and another zero could have counted. Its energy hasn't been tested against measurement."], "structure": {"cell": {"a": 4.707, "b": 14.202, "c": 6.608}, "sites": [["Sc", "4k", 0, 0, 0.2525], ["Sc", "8n", 0, 0.3342, 0.2479], ["Zn", "2b", 0.5, 0, 0], ["Zn", "4i", 0, 0.1663, 0], ["Zn", "4j", 0, 0.1771, 0.5], ["Ge", "2c", 0.5, 0, 0.5]], "relaxed_in": "r²SCAN", "starting_structure": "a calculated one from the Alexandria database"}, "values": {"unscreened_plasma_energy_of_free_electrons_eV": 2.96, "least_unscreened_plasma_energy_over_polarisations_eV": 2.62, "polarisation_of_plasmon_and_onset": "along c", "lowest_plasmon_eV": 14.02, "interband_onset_eV": null, "reflectance_percent": {"450 nm": 47, "550 nm": 52, "633 nm": 55, "650 nm": 55}, "permittivity_at_633_nm": {"ε1": 0.61, "ε2": 22}, "interband_ε2": {"0.5 eV": 22, "0.75 eV": 7.2, "1 eV": 11, "1.25 eV": 21, "1.5 eV": 27, "2 eV": 21, "3 eV": 14, "5 eV": 8.2}, "colour_CIELAB": {"L*": 77, "a*": 1, "b*": 4, "C*": 4}, "sunlight_absorbed_by_an_opaque_piece_percent": 48, "daylight_through_a_10_nm_film_percent": 25, "width_of_hyperbolic_range_eV": 0.0, "absorption_of_a_small_sphere_in_water_um2_per_um3": {"400 to 700 nm": 16, "700 to 1350 nm": 4.2}, "mean_interband_ε2_from_800_to_2500_nm": 16}, "ground_state": {"method": "r²SCAN", "program": "dft", "energy_above_hull_meV_per_atom": 39, "magnetic_order": "none"}, "notes_on_the_results": {"notes": ["The free electrons' plasma energy is 2.96 eV (3.0 along a, 2.6 along b and 3.2 along c). The plasmon is given for light polarised along c, where the crystal conducts best. That polarisation's ε₁ first rises through zero at 0.77 eV, but with an ε₂ of 7.5 that is too damped to count as a plasmon. The lowest zero that is sharp, or has little loss, is the plasmon at 14.02 eV.", "Up to 8 eV, the mean ε₂ of the transitions between bands has local peaks of 27 at 1.5 eV and 11 at 6.0 eV. For light polarised along c, the ε₂ of the transitions between bands is already over 1 at 0.3 eV, the lowest energy that is looked at, so no onset is given. A clear window, in which it stays under 1 just above the plasmon, is looked for only where the plasmon lies under 5 eV.", "At 633 nm, by axis, ε is −0.21 + 19i along a, 0.26 + 23i along b and 1.8 + 23i along c. Depending on the polarisation, it reflects 53% along a, 55% along b and 55% along c, a contrast of 2 points.", "Between 0.5 and 5 eV, a small sphere of it in water absorbs with its most prominent peak at 0.78 eV, where its cross-section for each volume is 8.4 μm² per μm³ and ε is −3.2 + 9.7i for the polarisation that absorbs most. By 5 eV that cross-section has risen further, to 58. The sphere's plasmon needs ε₁ near −3.5 and a small ε₂.", "From 2.40 eV to 3.01 eV, ε₁ is negative for one polarisation and positive for another, and that is the widest of several such stretches. But to count as hyperbolic it has to be larger in size than ε₂ in both, and no such range is 0.05 eV wide. Within that stretch it comes nearest at 2.64 eV, where ε is 0.72 + 14i along a, −0.07 + 14i along b and −0.62 + 15i along c."]}, "run_times": {"this_property": ["r²SCAN single point with independent-particle optics (12 atoms, 270 k-points, 135-point k-mesh for the optics, 167 bands, k·p interpolation between the k-points): 1.7 min on 4 vCPUs (AMD EPYC)."]}}